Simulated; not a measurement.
{"formula": "VPt2", "space_group": "Immm", "property": "relaxed structure and ground state", "method": {"name": "r²SCAN", "program": "VASP 6.6.1", "in_general": "The crystal is relaxed with density functional theory in VASP, a plane-wave PAW code, using r²SCAN, a meta-GGA functional, with spin. DFT starts from a learned potential's guess (PET-MAD or PET-OMat) where that lies near the starting structure, and from the starting structure too where the guess goes far. A few collinear magnetic orders are tried wherever a moment survives, and the relaxation keeps the starting symmetry unless such an order lowers it. All this is at 0 K, for perfectly ordered crystals, without zero-point energy, spin–orbit coupling, a Hubbard U or long-range dispersion forces. VASP gives the energies, forces and stresses, and our own optimiser moves the atoms and the cell, with the stress corrected for the finite cutoff.", "caveats": ["In our tests r²SCAN made most magnetic metals' net moments too large, a few by over half. A weak moment can be several times too large, and even a large one may not be real."]}, "notes": ["In our tests r²SCAN made most magnetic metals' net moments too large, a few by over half. A weak moment can be several times too large, and even a large one may not be real."], "structure": {"cell": {"a": 2.731, "b": 3.824, "c": 8.363}, "sites": [["V", "2a", 0, 0, 0], ["Pt", "4i", 0, 0, 0.3383]], "relaxed_in": "r²SCAN", "starting_structure": "a measured one from the Crystallography Open Database", "before_relaxation": {"space_group": "Immm", "cell": {"a": 2.73, "b": 3.8, "c": 8.323}, "sites": [["V", "2a", 0, 0, 0], ["Pt", "4i", 0, 0, 0.341]]}}, "values": {"volume_Å3_per_atom": 14.56, "density_g_per_cm3": 16.77, "formation_energy_eV_per_atom": -0.619, "cohesive_energy_eV_per_atom": 5.94, "band_gap_eV": 0.0, "magnetic_order": "antiferromagnetic", "net_spin_moment_μB_per_formula_unit": 0.0, "largest_atomic_spin_moment_μB": 1.12}, "measured": ["Measured at an unlisted temperature: a = 2.730 Å, b = 3.800 Å and c = 8.323 Å (Giessen and Grant, Journal of the Less-Common Metals 8, 114, 1965; COD 1538092). The relaxed volume is 1.1% larger. In the measured cell, the relaxed fractional coordinates put every atom within 0.03 Å of its measured place."], "notes_on_the_results": {"notes": ["Relaxed VPt₂: space group Immm, 3 atoms in the primitive cell, 14.56 Å³ per atom, 16.77 g/cm³", "Neighbours: V has 10 Pt (8 at 2.71 and 2 at 2.83 Å) and 2 V at 2.73 Å [cuboctahedron]. Pt has 7 Pt (1 at 2.71, 2 at 2.73 and 4 at 2.77 Å) and 5 V (4 at 2.71 and 1 at 2.83 Å) [cuboctahedron].", "Formation energy: −0.619 eV per atom, from bcc V (space group Im-3m) and fcc Pt (space group Fm-3m).", "Cohesive energy: 5.94 eV per atom, from free atoms. The elements' own are V 4.65, Pt 5.65. These all leave out spin–orbit coupling, which usually lowers a free atom's energy more than a bound one's, and so would probably lower the crystal's cohesive energy by up to about 0.37 eV per atom.", "Magnetism: antiferromagnetic, with no net moment. Spins are opposed in all of the V–V pairs at 2.73 Å and in all at 3.82 Å. The spins form alternating (110) layers, 2.2 Å apart. The moments within atomic spheres, whose radii are about 0.4 of each atom's shortest bond and so grow with it, are V ±1.12, Pt ±0.06 μB. A first search missed these moments, which only some starts reach. DFT often gives such a metal moments that the real one lacks, so these may not be real.", "This is the lowest state found from nine collinear starts. On the structure relaxed from parallel spins, rougher runs with fewer k-points give the states these energies in meV per V, by the share of V–V pairs that are opposed: this order (all at 2.72 Å, all at 3.80 Å and half at 4.79 Å), −49; all at 2.72 Å, half at 3.80 Å and half at 4.79 Å, −34; all at 2.72 Å, none at 3.80 Å and half at 4.79 Å, −26; none at 2.72 Å, none at 3.80 Å and all at 4.79 Å (0.3 μB on V), −1.1; no moments, 0. With each relaxed and with the full k-points, this state lies 52 meV per V below the state without moments. The list leaves out further states, from +10.7 up.", "Band gap (r²SCAN): none, so it is a metal. The density of states at the Fermi level, averaged over about 0.1 eV, is 0.53 per eV per atom."]}, "run_times": {"this_calculation": ["VASP, r²SCAN single point, 11 runs (light settings): from 44 s (3 atoms, 120 k-points, spin-polarised) to 9.3 min (6 atoms, 288 k-points, spin-polarised) on 4 vCPUs (Intel Xeon), summing to 43 min.", "VASP, r²SCAN single point, 2 runs (spin-polarised): 6.4 min (6 atoms, 525 k-points) and 11 min (12 atoms, 144 k-points, light settings) on 16 vCPUs.", "The learned potential PET-OMat, finite-difference Hessian to precondition DFT's relaxation, 9 runs: from 5 s (6 atoms) to 12 s (3 atoms) on 4 vCPUs (AMD EPYC), summing to 77 s.", "VASP, r²SCAN relaxation, 2 runs (3 atoms, 480 k-points): 1.9 min (2 steps) and 2.4 min (3 steps) on 4 vCPUs (Intel Xeon).", "VASP, r²SCAN relaxation, 7 runs: from 4.8 min (3 atoms, 2,560 k-points, 3 steps) to 47 min (6 atoms, 288 k-points, spin-polarised, 2 steps) on 16 vCPUs, summing to 3.1 h.", "VASP, r²SCAN single point with band energies (6 atoms, 525 k-points, bands at 402 k-points, spin-polarised): 15 min on 16 vCPUs (AMD EPYC).", "Together these used 62 vCPU-hours."]}}